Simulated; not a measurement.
{"formula": "MoFe4Cu", "space_group": "F-43m", "property": "plasma frequency and Fermi velocity", "method": {"name": "r²SCAN", "program": "The DFT code and BoltzTraP2 26.3.1", "known_error": "In our tests on 28 metals, its plasma frequencies missed the measured ones by 13% in the median and were mostly too high, most of all in the magnets Fe and FeSn, at 1.7 and 2.6 times the measured."}, "notes": ["BoltzTraP2 interpolated the bands from 256 irreducible k-points. The sums over the Fermi surface are at 300 K, without spin–orbit coupling. The plasma frequency is Drude's, unscreened. All electrons are taken to have one mean free path λ, which isn't calculated. Correlations that make electrons heavier are left out.", "These are the figures of the magnetic order that is given, and can change much with that order.", "The remaining notes are on the crystal's structure and ground state.", "r²SCAN puts the magnetic metals Cr, Fe and Co too low in energy beside many of their compounds, so one that has been made can seem unstable, most of all where that element is among its competing phases.", "r²SCAN can give a metal moments that are too large, or that the real one lacks, and can choose the wrong order."], "structure": {"cell": {"a": 6.648}, "sites": [["Mo", "4a", 0, 0, 0], ["Fe", "16e", 0.6245, 0.6245, 0.6245], ["Cu", "4c", 0.25, 0.25, 0.25]], "relaxed_in": "r²SCAN", "starting_structure": "a calculated one from the Alexandria database"}, "values": {"plasma_frequency_eV": 2.69, "rms_fermi_velocity_1e5_m_per_s": 3.19, "resistivity_times_mean_free_path_1e-16_ohm_m2": 24.4, "spin_polarisation_of_current_percent": 27}, "ground_state": {"method": "r²SCAN", "program": "dft", "energy_above_hull_meV_per_atom": 219, "magnetic_order": "ferrimagnetic"}, "notes_on_the_results": {"notes": ["The mean plasma frequency is 2.14 eV for the majority spin and 1.63 eV for the minority spin, which add in squares. In these sums the two spins have 0.25 and 0.08 states per eV and atom, with root-mean-square velocities of 2.93 and 3.85 × 10⁵ m/s. With one relaxation time, the current's spin polarisation is 27%, in favour of the majority spin."]}, "run_times": {"this_property": ["r²SCAN single point with band energies, 2 runs (6 atoms, 11×11×11 k-mesh, spin-polarised): 26 s (bands at 45 k-points) and 34 s (bands at 104 k-points) on 4 vCPUs (Intel Xeon).", "r²SCAN single point with band energies, 3 runs (6 atoms, 11×11×11 k-mesh, spin-polarised): from 15 s (bands at 256 k-points) to 20 s (bands at 320 k-points) on 16 vCPUs (AMD EPYC), summing to 53 s.", "BoltzTraP2, band interpolation and Boltzmann transport, 3 runs (6 atoms, 9 bands): from 8 s (45 irreducible k-points) to 8 s (256 irreducible k-points) on 4 vCPUs (AMD EPYC), summing to 24 s.", "Together these used 20 vCPU-minutes."]}}